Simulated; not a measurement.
{"formula": "Li3CeSc2Te6", "space_group": "C2/m", "property": "relaxed structure and formation energy", "method": {"name": "r²SCAN+rVV10", "program": "dft", "known_error": "On compounds with a large volume per atom in our tests, it missed measured formation enthalpies by 0.06 eV per atom and volumes by 1.7% on average. Its competing phases and elements may have used any of our builds. Put on one zero, their energies agreed within 0.13 meV per atom in nine of ten, but about one magnetic run in fifty ended in another state."}, "notes": ["A learned potential took the relaxation's first steps, and DFT finished it. No distortion of lower symmetry was looked for, except any that an order of spins or orbitals brings, so the crystal may be unstable against one.", "The values with spin–orbit coupling rest on a further run, with no atom moved and the spins started along c. All the others leave it out.", "The hull is built from a list of measured and predicted phases of these elements, in the same method. Most of those were relaxed by a learned potential and then loosely by DFT, which in a few left the potential's cell as it was.", "In our tests the cohesive energies of 22 transition metals missed by 0.4 eV per atom on average, and a compound carries its elements' errors in proportion.", "A label such as Li1 counts that element's sites, in the structure's order.", "The formation energy is relative to bcc Li, fcc Ce, hcp Sc (ferromagnetic in r²SCAN+rVV10, unlike the real metal; the moments lower that metal by about 40 meV per Sc atom) and trigonal Te.", "Our list of phases has no other structure of this formula, so none was compared.", "r²SCAN leaves the 4f electron of trivalent Ce at the Fermi level, which can make an insulator a metal. A partly filled 4f shell has several states in r²SCAN, and a calculation can end in one that is up to 0.1 eV per atom above the lowest.", "Its gap is called direct or indirect in the zone of the magnetic cell, which is twice as large as the crystal's primitive cell and folds its bands.", "Beside the open 4f shell of trivalent Ce, Eu or Yb, the gap in r²SCAN+rVV10 usually opens at the 4f levels, and was 4 to 8 times too narrow in our tests on five oxides.", "r²SCAN+rVV10 can choose the wrong magnetic order, or give one to a crystal that really has none.", "The moment on Ce is the spin alone, without the orbital moment, which opposes the spin and is usually larger."], "caution": "Some of these results are doubtful; see the notes after them.", "values": {"formation_energy_eV_per_atom": -1.412, "energy_above_hull_meV_per_atom": 28, "cohesive_energy_eV_per_atom": 4.13, "band_gap_eV": 0.54, "gap_is_direct": true, "least_direct_gap_eV": 0.54, "density_g_per_cm3": 5.13, "volume_Å3_per_atom": 27.42, "magnetic_order": "antiferromagnetic", "kind_of_order_is_decided_in_this_method": false, "net_moment_μB_per_formula_unit": 0.0, "formation_energy_with_spin_orbit_eV_per_atom": -1.404, "band_gap_with_spin_orbit_eV": 0.48, "dimensions_of_bonding": 3, "is_polar": false, "nearest_neighbours_Å": {"Li–Te": 2.89, "Sc–Te": 2.95, "Ce–Te": 3.14}, "neighbours": {"Li1": "6 Te (2 at 2.89 and 4 at 3.08 Å) [LiTe₆ octahedron, angles 85 to 95°]", "Li2": "6 Te (2 at 2.93, 2 at 3.04 and 2 at 3.09 Å) [LiTe₆ octahedron, angles 87 to 95°]", "Ce": "6 Te (4 at 3.14 and 2 at 3.15 Å) [CeTe₆ octahedron]", "Sc": "6 Te (4 at 2.95 and 2 at 2.96 Å) [ScTe₆ octahedron, angles 87 to 95°]", "Te1": "3 Li (1 at 2.89 and 2 at 3.04 Å), 2 Sc at 2.96 Å and 1 Ce at 3.15 Å", "Te2": "3 Li (1 at 2.93, 1 at 3.08 and 1 at 3.09 Å), 2 Sc at 2.95 Å and 1 Ce at 3.14 Å"}, "lowest_mixture_of_other_formulas": [{"formula": "LiScTe2", "space_group": "P-3m1", "share_of_atoms": 0.667, "formation_energy_eV_per_atom": -1.395, "structure_is_from": "OQMD"}, {"formula": "Ce2Te3", "space_group": "Pnma", "share_of_atoms": 0.208, "formation_energy_eV_per_atom": -1.74, "structure_is_from": "the Materials Project"}, {"formula": "Li2Te", "space_group": "Fm-3m", "share_of_atoms": 0.125, "formation_energy_eV_per_atom": -1.178, "structure_is_from": "the Materials Project"}], "energy_above_that_mixture_meV_per_atom": 28}, "structure": {"cell": {"a": 7.391, "b": 12.81, "c": 7.379, "beta": 109.61}, "sites": [["Li", "2a", 0, 0, 0], ["Li", "4g", 0, 0.3377, 0], ["Ce", "2d", 0, 0.5, 0.5], ["Sc", "4h", 0, 0.1674, 0.5], ["Te", "4i", 0.2293, 0, 0.7506], ["Te", "8j", 0.2392, 0.1772, 0.2507]], "relaxed_in": "r²SCAN+rVV10", "before_relaxation": {"source": "a calculated one from the Alexandria database", "space_group": "C2/m", "cell": {"a": 7.389, "b": 12.806, "c": 7.426, "beta": 109.46}, "sites": [["Li", "2a", 0, 0, 0], ["Li", "4g", 0, 0.3377, 0], ["Ce", "2d", 0, 0.5, 0.5], ["Sc", "4h", 0, 0.1673, 0.5], ["Te", "4i", 0.2315, 0, 0.7507], ["Te", "8j", 0.2404, 0.1761, 0.2503]]}}, "notes_on_the_results": {"notes": ["Through its 6 Te, each Li shares edges with 6 Li, 2 Ce and 4 Sc, and corners with 2 Ce and 4 Sc. Through its 6 Te, Ce shares edges with 6 Li and 6 Sc, and corners with 6 Li. Through its 6 Te, Sc shares edges with 6 Li, 3 Ce and 3 Sc, and corners with 6 Li.", "The magnetic order is undecided, since the lowest states are too close to rank with confidence."]}, "run_times": {"relaxation_and_ground_state": ["The learned potential PET-MAD, first guess at the structure, which DFT may not use (12 atoms): 16 s on 4 vCPUs (AMD EPYC).", "r²SCAN+rVV10 single point, 4 runs (12 atoms, spin-polarised): from 64 s (40 k-points, light settings) to 4.1 min (36 k-points, light settings) on 4 vCPUs, summing to 9.1 min.", "r²SCAN+rVV10 single point, 6 runs (spin-polarised): from 34 s (24 atoms, 20 k-points, light settings) to 7.6 min (24 atoms, 60 k-points) on 16 vCPUs (Intel Xeon), summing to 14 min.", "r²SCAN+rVV10 relaxation (12 atoms, 4×4×4 k-mesh, spin-polarised, 5 steps): 3.6 min on 16 vCPUs (Intel Xeon).", "r²SCAN+rVV10 single point (12 atoms, 36 k-points, light settings): 6 s on 4 vCPUs (AMD EPYC).", "r²SCAN+rVV10 single point, 3 runs (24 atoms, spin-polarised): from 33 s (18 k-points, light settings) to 1.8 min (60 k-points) on 16 vCPUs (Intel Xeon), summing to 3.0 min.", "r²SCAN+rVV10 single point with band energies, 4 runs (24 atoms, spin-polarised): from 50 s (18 k-points, bands at 11 k-points) to 3.2 min (60 k-points, bands at 67 k-points) on 16 vCPUs (Intel Xeon), summing to 7.7 min.", "r²SCAN+rVV10+SOC single point with band energies (24 atoms, 18 k-points, bands at 11 k-points): 1.9 min on 16 vCPUs (Intel Xeon).", "Together these used 8.8 vCPU-hours."]}}